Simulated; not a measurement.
{"formula": "Sc2Ga2Al", "space_group": "P4/mbm", "property": "orbital make-up of the electronic states", "method": {"name": "r²SCAN, with Löwdin's projections of the states", "program": "our DFT code", "known_error": "In our tests on 61 crystals, our DFT code and VASP agreed within 0.05 eV on a centre and 1 point on a share nine times in ten, but another choice of orbitals often changes a share by 10 to 60% of itself, and typically moves a centre by 0.1 eV, or by 0.3 for an early metal's d and 0.7 for a metal's p."}, "notes": ["Our DFT code projects the states on free atoms' orbitals, made orthogonal by Löwdin's method, and our own script averages over energy, so counts and shares are approximate.", "A shell's centre is the mean energy of the middle 80% of its filled states, over all its element's atoms, and its marks are the means around their 10% and 90% points. Its count includes its share of the bonds, so a formally empty shell has one too.", "Energies are from the Fermi level, and states are counted down to −17 eV. A shell may have gaps between its marks, so its centre is a mean and needn't be a level. Weight in a distant band can pull a mark far out, and the centre too.", "Densities of states are of both spins, and are converged to about 5%, except beside narrow peaks and in dips. Those at the Fermi level are averaged over about 0.1 eV, so beside a steep edge they take in its tail.", "The rest of the states lies in shells that aren't named, such as most elements' outer s, or in no orbital, as between the atoms. Most metals' empty p shells aren't projected on, so their neighbours' counts and shares take in part of that weight.", "The d shell of Sc is wide enough to take in part of the neighbours' states, so its weight in the filled states and at the Fermi level can be too high."], "structure": {"cell": {"a": 6.703, "c": 4.141}, "sites": [["Sc", "4g", 0.1714, 0.6714, 0], ["Ga", "4h", 0.3691, 0.8691, 0.5], ["Al", "2b", 0, 0, 0.5]], "relaxed_in": "r²SCAN", "starting_structure": "a calculated one from the Alexandria database"}, "values": {"filled_shells": {"Sc 3d": {"electrons_per_atom": 1.8, "centre_eV": -1.62, "lower_mark_eV": -5.4, "upper_mark_eV": -0.3}, "Ga 4s": {"electrons_per_atom": 1.1, "centre_eV": -6.82, "lower_mark_eV": -9.2, "upper_mark_eV": -2.8}, "Ga 4p": {"electrons_per_atom": 2.5, "centre_eV": -2.72, "lower_mark_eV": -6.8, "upper_mark_eV": -0.7}, "Al 3p": {"electrons_per_atom": 2.3, "centre_eV": -3.06, "lower_mark_eV": -7.5, "upper_mark_eV": -0.8}}, "states_at_the_fermi_level_per_eV_per_atom": 0.54, "mean_states_per_eV_per_atom_in_ranges_from_the_fermi_level": {"−1.5 to 0 eV": 0.61, "−0.3 to 0 eV": 0.46, "0 to 0.3 eV": 0.45, "0 to 1.5 eV": 0.52}, "shares_at_the_fermi_level_percent": {"Sc 3d": 60, "Ga 4p": 24, "Al 3p": 7, "Ga 4s": 2, "the rest": 7}, "states_at_the_fermi_level_per_eV_per_atom_of_its_element": {"Sc 3d": 0.81, "Ga 4s": 0.032, "Ga 4p": 0.32, "Al 3p": 0.18}}, "ground_state": {"method": "r²SCAN", "program": "our DFT code", "energy_above_hull_meV_per_atom": 0, "magnetic_order": "none"}, "notes_on_the_results": {"notes": ["Within 1.5 eV of the Fermi level the density of states, per eV and atom and averaged over about 0.1 eV, is highest (0.98) at +1.30 eV. Within 1.5 eV of the Fermi level it is lowest (0.35) at +0.35 eV."]}, "run_times": {"this_property": ["Our DFT code, r²SCAN single point with density of states (10 atoms, 324 k-points, 1,600-point k-mesh for the density of states): 13 s on 16 vCPUs (AMD EPYC)."]}}